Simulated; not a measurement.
{"material": "amorphous Zr₈₁Al₁₉ oxide", "family": "amorphous high-κ oxides", "design": {"base": "Zr", "second": "Al", "second_percent": 19, "third": null, "third_percent": 0, "fourth": null, "fourth_percent": 0, "nitrogen": 0}, "nominal_atomic_percent": {"Al": 6.54, "O": 65.58, "Zr": 27.88}, "method": "One cell of this glass, which learned potentials quenched from the melt and DFT then relaxed. One cell's values scatter about the glass's. Springs kept the hot anions from pairing. So fast a quench leaves more disorder than a real glass has, and the composition may really crystallise or unmix. VASP then calculated the cells in r²SCAN+rVV10 at one k-point, without spin. A cell counts as relaxed if no force is over 0.15 eV/Å. A learned potential proposes how the ions follow a strain or a field, and directions in which it slides are pinned. That can leave one cell's modulus a fifth too high. The moduli are Voigt's averages, an upper bound. Neighbours are counted within 1.32 times the cation's usual distance to its three nearest anions, and their means are over the cations. The mean bond length averages each kind of bond's median. The formation energy is from the elements' crystals and molecules, whose runs had their own cutoff and k-meshes, with no correction. The electrons' responses are plain r²SCAN's. The spectrum is of independent electrons on a finer mesh, with the empty bands raised by HSE06's shift. Tauc's line is fitted where α is 30,000 to 200,000 per cm, and no gap is given where it ends well below the cells' lowest transitions. The index is at 633 nm, from ε∞ in a finite field, with that spectrum's dispersion.", "check_against_measurements": {"summary": "Against measurements on dense films and bulk glasses of oxides and oxynitrides, this method's mean error, and its root-mean-square error in a change, were: density 1% low and 5% (45 cases); Young's modulus 18% low and 21% (29 cases); index 1% high and 3% (34 cases); dielectric constant κ 3% low and 37% (76 cases); Tauc gap 13% low and 23% (31 cases, and 1 with no value). Over amorphous materials of all sorts, they were 1% high and 2% for 50 bond lengths, and 1% high and 13% for 53 coordination numbers. No formation energy or thermal conductivity was compared.", "properties": {"density": {"bar": "met", "least_change_taken_as_resolved": "12%"}, "Young's modulus": {"bar": "missed, with an error in a change of 21% (23% among films), against a bar of 11% and 64% for predicting no change", "least_change_taken_as_resolved": "26%"}, "refractive index": {"bar": "missed, with an error in a change of 4.1% among films, against a bar of 3.5% and 19% for predicting no change", "least_change_taken_as_resolved": "7%"}, "dielectric constant κ": {"bar": "missed, with an error in a change of 37% (45% among films), against a bar of 15% and 90% for predicting no change", "least_change_taken_as_resolved": "57%"}, "Tauc gap": {"bar": "missed, with an error in a change of 23%, against a bar of 9% and 39% for predicting no change", "least_change_taken_as_resolved": "26%"}, "mean bond length": {"bar": "missed, with an error in a change of 2.7% among films, against a bar of 2% and 22% for predicting no change", "least_change_taken_as_resolved": "4%"}, "mean coordination number": {"bar": "missed, with an error in a change of 13% (15% among films), against a bar of 10% and 69% for predicting no change", "least_change_taken_as_resolved": "17%"}}}, "known_limit": "In the comparison with measurements, five of nine films with much La or Zr had a calculated κ of 1.6 to 1.8 times the measured one, though two of LaLuO₃ had a third too little. So a rise in κ that comes from adding either may not be real.", "atoms_in_the_cell": {"Al": 6, "O": 65, "Zr": 28}, "density_g_per_cm3": 5.277, "youngs_modulus_gpa": 164.646, "mean_coordination": 6.206, "mean_bond_length_angstrom": 2.092, "formation_energy_ev_per_atom": -3.601, "bulk_modulus_gpa": 142.068, "shear_modulus_gpa": 62.994, "failures": [], "structure_from_the_learned_potential": {"cubic_cell_side_angstrom": 10.591, "positions_angstrom": {"Al": [[1.957, 3.412, 5.588], [1.791, 7.604, 8.089], [2.844, 7.537, 5.557], [4.821, 7.762, 8.322], [2.527, 4.627, 8.068], [8.499, 0.07, 8.663]], "O": [[2.55, 4.932, 0.946], [9.31, 3.493, 6.435], [3.485, 7.154, 2.186], [1.491, 10.009, 7.144], [9.407, 8.312, 0.28], [1.442, 4.749, 6.663], [9.584, 1.89, 4.028], [5.568, 5.268, 1.935], [3.417, 7.59, 7.247], [3.159, 8.943, 4.548], [2.021, 3.257, 9.038], [4.242, 4.545, 7.785], [0.836, 6.674, 3.723], [8.534, 10.286, 5.077], [6.528, 1.374, 5.159], [8.377, 8.937, 7.792], [6.201, 8.596, 2.79], [9.704, 0.671, 7.129], [10.138, 0.063, 9.382], [0.244, 10.489, 1.625], [4.641, 7.05, 9.946], [4.973, 9.523, 8.504], [4.128, 0.805, 5.764], [3.519, 3.718, 3.034], [7.75, 0.151, 10.349], [6.031, 3.886, 4.495], [9.161, 5.279, 3.915], [2.345, 1.378, 3.729], [6.656, 6.292, 4.845], [4.489, 1.463, 8.326], [3.551, 6.078, 4.843], [10.541, 5.124, 1.576], [7.547, 5.597, 9.342], [0.496, 9.881, 4.693], [5.177, 4.442, 10.183], [5.953, 6.789, 7.348], [8.918, 6.095, 7.179], [1.516, 1.912, 6.374], [9.347, 7.702, 5.39], [1.973, 0.474, 9.737], [8.909, 8.713, 2.759], [9.997, 5.408, 9.505], [7.559, 3.02, 9.708], [0.491, 2.672, 1.371], [1.056, 4.136, 4.215], [3.733, 3.448, 5.556], [2.806, 9.962, 1.298], [7.888, 6.449, 1.67], [2.006, 5.997, 9.048], [0.121, 8.128, 8.521], [7.763, 0.387, 2.36], [10.149, 2.846, 9.147], [5.285, 9.715, 0.752], [6.184, 9.172, 5.805], [6.703, 3.879, 7.191], [7.286, 1.047, 7.693], [5.752, 2.469, 2.308], [3.237, 1.957, 0.711], [5.5, 1.833, 10.52], [4.887, 0.232, 3.392], [1.035, 7.6, 1.042], [2.435, 8.493, 9.559], [8.147, 3.495, 2.09], [1.168, 7.416, 6.298], [7.069, 7.944, 10.068]], "Zr": [[10.238, 9.219, 6.531], [0.694, 4.148, 10.395], [7.122, 5.096, 3.189], [8.879, 7.239, 9.16], [2.802, 6.884, 0.241], [9.978, 7.006, 2.147], [4.411, 3.514, 1.209], [6.321, 6.118, 0.181], [7.494, 9.125, 1.064], [1.853, 1.171, 1.823], [2.509, 5.513, 3.143], [10.019, 3.605, 2.909], [5.537, 0.217, 7.037], [10.431, 5.86, 5.548], [4.2, 9.098, 2.52], [5.242, 4.995, 6.038], [4.72, 2.251, 4.185], [2.281, 0.129, 5.404], [4.103, 0.252, 10.119], [5.64, 3.117, 8.744], [0.864, 1.433, 8.326], [9.731, 10.464, 3.346], [8.484, 1.758, 5.876], [6.699, 10.149, 4.038], [0.736, 9.381, 10.41], [8.705, 4.158, 8.319], [7.424, 7.548, 6.184], [7.262, 1.915, 0.892]]}}, "structure_relaxed_by_dft": {"cubic_cell_side_angstrom": 10.573, "positions_angstrom": {"Al": [[1.958, 3.405, 5.578], [1.789, 7.605, 8.069], [2.825, 7.508, 5.54], [4.822, 7.75, 8.297], [2.532, 4.617, 8.059], [8.474, 0.078, 8.65]], "O": [[2.56, 4.924, 0.923], [9.312, 3.529, 6.393], [3.478, 7.135, 2.174], [1.493, 9.994, 7.148], [9.383, 8.302, 0.288], [1.448, 4.739, 6.656], [9.57, 1.88, 4.027], [5.553, 5.27, 1.931], [3.416, 7.587, 7.224], [3.148, 8.915, 4.534], [2.026, 3.247, 9.026], [4.245, 4.534, 7.778], [0.832, 6.665, 3.733], [8.513, 10.272, 5.08], [6.509, 1.369, 5.165], [8.355, 8.938, 7.781], [6.192, 8.577, 2.804], [9.692, 0.69, 7.109], [10.114, 0.074, 9.36], [0.234, 10.469, 1.624], [4.63, 7.028, 9.908], [4.976, 9.505, 8.491], [4.115, 0.792, 5.748], [3.503, 3.712, 3.028], [7.736, 0.146, 10.33], [6.043, 3.868, 4.495], [9.142, 5.268, 3.904], [2.315, 1.369, 3.719], [6.639, 6.28, 4.831], [4.471, 1.46, 8.3], [3.53, 6.051, 4.831], [10.569, 5.112, 1.6], [7.534, 5.589, 9.321], [0.489, 9.846, 4.697], [5.18, 4.433, 10.161], [5.95, 6.772, 7.335], [8.918, 6.09, 7.182], [1.513, 1.906, 6.358], [9.322, 7.684, 5.392], [1.962, 0.475, 9.749], [8.889, 8.698, 2.772], [9.98, 5.411, 9.518], [7.563, 3.018, 9.699], [0.483, 2.656, 1.366], [1.055, 4.119, 4.211], [3.733, 3.437, 5.552], [2.798, 9.929, 1.305], [7.889, 6.434, 1.653], [2.002, 5.999, 9.019], [0.121, 8.118, 8.518], [7.755, 0.388, 2.358], [10.138, 2.855, 9.119], [5.278, 9.685, 0.756], [6.158, 9.158, 5.79], [6.711, 3.863, 7.173], [7.274, 1.067, 7.689], [5.747, 2.471, 2.301], [3.246, 1.946, 0.704], [5.501, 1.817, 10.49], [4.875, 0.236, 3.379], [1.033, 7.587, 1.04], [2.437, 8.495, 9.536], [8.141, 3.485, 2.092], [1.157, 7.402, 6.296], [7.047, 7.932, 10.037]], "Zr": [[10.212, 9.207, 6.524], [0.691, 4.14, 10.386], [7.105, 5.08, 3.185], [8.857, 7.229, 9.141], [2.797, 6.885, 0.227], [9.95, 6.997, 2.143], [4.392, 3.518, 1.202], [6.303, 6.108, 0.174], [7.468, 9.108, 1.058], [1.854, 1.162, 1.806], [2.482, 5.509, 3.119], [10.012, 3.589, 2.914], [5.528, 0.226, 7.017], [10.392, 5.824, 5.561], [4.183, 9.067, 2.537], [5.242, 4.982, 6.028], [4.718, 2.249, 4.171], [2.268, 0.125, 5.389], [4.099, 0.236, 10.093], [5.64, 3.097, 8.727], [0.874, 1.431, 8.312], [9.718, 10.443, 3.342], [8.47, 1.777, 5.869], [6.688, 10.145, 4.026], [0.721, 9.365, 10.395], [8.696, 4.16, 8.309], [7.402, 7.551, 6.161], [7.257, 1.917, 0.891]]}}, "run_times": ["melt and quench on the learned potential PET-MAD-S 1.6 (with VASP's single points, to correct its pressure), 6 runs (96 to 104 atoms): 5,960 to 15,586 s each on 4 vCPUs (AMD EPYC).", "r²SCAN+rVV10 relaxation in VASP, 6 runs (96 to 104 atoms): 327 to 716 s each on 16 vCPUs (AMD EPYC).", "r²SCAN response to a field in VASP, 4 runs (96 to 104 atoms): 927 to 2,766 s each on 16 vCPUs (AMD EPYC, Intel Xeon).", "r²SCAN+rVV10 force constants in VASP, 4 runs (96 to 104 atoms): 488 to 833 s each on 16 vCPUs (AMD EPYC, Intel Xeon).", "r²SCAN+rVV10 elastic constants in VASP, 6 runs (96 to 104 atoms): 596 to 1,168 s each on 16 vCPUs (AMD EPYC, Intel Xeon).", "HSE06 levels in VASP, 4 runs (96 to 104 atoms): 236 to 284 s each on 16 vCPUs (AMD EPYC).", "r²SCAN optical spectrum in VASP, 4 runs (96 to 104 atoms): 578 to 1,097 s each on 16 vCPUs (AMD EPYC, Intel Xeon)."]}